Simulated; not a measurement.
{"step": "BH3* → BH2* + H*", "covered_by": "B*, 4 in the cell, or 3.7 a nm²", "face": "Ir(211)", "about": "Part of a network of reactions for the thermal atomic layer deposition of Ir on itself. The slab was cut from the crystal at rev-vdW-DF2's lattice (a = 3.859 Å), and is 8.5 Å thick, with its lowest 50% of atoms held. It has (111) terraces three atoms wide, between (100) steps. In rev-vdW-DF2's tests of this slab with Cl, CO and an adatom, a finer k-mesh than the energies' moved an energy of adsorption by up to 0.008 eV (0.4%), a wider cell (where the site was the same) by 0.009 eV (0.5%), and more held layers by 0.02 eV (1.2%), where the percentages are of those energies' mean size.", "method": "Plane-wave PAW DFT in our DFT code. rev-vdW-DF2 made the structures and vibrations, from starts that learned potentials proposed, and r²SCAN+rVV10, optB88-vdW and RPBE are single points on those structures. optB88-vdW is close kin to rev-vdW-DF2, so their agreement shows little. RPBE has no dispersion, so it binds large fragments too weakly, to the slab and to each other. A star marks what is adsorbed. Energies are electronic, with no zero-point energy unless they say so. PET-MAD ran with D3 dispersion. The slab is Ir72, with its lowest 36 atoms held, in a cell of 1.09 nm² by 25 Å, with a dipole correction. Its k-mesh is 2×2 shifted for structures and 3×3 shifted for energies, which are extrapolated from a Gaussian smearing of 0.2 eV. Each energy had a search for lower electronic states. rev-vdW-DF2's also tested for a magnet, and the other methods have spin only where it found one. In a bond or a structure the slab's atoms are marked (s) and the layer's (l), and z is from the slab's highest atom under the layer alone. Atoms count as bonded within 1.22 times the sum of their covalent radii plus 0.1 Å, and hollows of different stacking aren't told apart. Wavenumbers are with the slab held still, so by the reduced mass the stretch of a bond to one of its atoms is too low, by up to about half where that atom is much the lighter. The layer is held still too, so the stretch of a heavy atom's bond to one of its light atoms can be several times too low. The layer serves as the surface. Its atoms stay near their places in the lowest arrangement found in which all touch the slab, and none of the slab's moves by over about 1.8 Å. Each energy is taken against that layer alone. Whatever the equation names is added to the whole layer. Whether such a layer would form, or last at a process's temperature, isn't tested here. Each reactant and product is at its lowest found, in a cell of its own with the whole layer.", "the_layer_alone_in_rev-vdW-DF2": {"copies_by_their_bonds": {"B to 4 Ir": 4}}, "search": "The learned potential PET-MAD began 18 scans and 40 guesses with the bonds half made, and refined the lowest. Another search began from a low pose of BH3* that DFT had relaxed, and DFT also tried pulling that apart. DFT tried only the lowest few paths, and a lower one may exist. Moves between sites are taken to be faster than the step.", "known_errors": ["Against 15 barriers of small molecules on Ru, Rh, Ir and NiAl, derived from measurements (three are those of functionals that match molecular beams, one of them RPBE), the mean absolute error was 0.41 eV (46% of the mean size) in rev-vdW-DF2, 0.50 (55%) in r²SCAN+rVV10, 0.35 (39%) in optB88-vdW and 0.16 (18%) in RPBE. On average rev-vdW-DF2 put the 7 from the gas 0.56 eV (77%) too low, the 5 splittings on the surface 0.29 eV (31%) too low and the 3 recombinations 0.28 eV (22%) too high. In rev-vdW-DF2, 29 differences between them of over 0.2 eV (0.87 on average) were 58% off, and 86% had the right sign. So rev-vdW-DF2 missed our pass mark (0.2 eV and 25%, with differences under 50% off and 85% right in sign). RPBE met it. Trends between faces are barely tested. No measured case had a halogen, a precursor or a large ligand, or was on Mo or a silicide.", "That check is of clean faces. Among spectators only two values were checked, water's binding among O on Ru and CO's barrier to burning among O on Rh (with 0.44 of a layer, against the measured 0.5), and the mean absolute error was 0.18 eV (20% of the mean size) in rev-vdW-DF2, 0.33 (37%) in r²SCAN+rVV10, 0.18 (21%) in optB88-vdW and 0.27 (30%) in RPBE. These are too few for a pass.", "A lower arrangement may exist. A fragment that is no step's reactant has seldom had such a start.", "Of 161 random states and tops on covered faces, a search twice as long from another seed found one lower by over 0.1 eV for 29 (18%), by 1.12 eV at most, and only a higher one for 25. It found one for 1 of the 2 that had none.", "In 14 random cases with no spin in the narrower cells, VASP's r²SCAN+rVV10 gave the saddles' heights over their two ends within 0.008 eV of this program's on average (1.0% of their mean size), and 0.04 eV at worst."], "outcome": "In DFT a rough band between a minimum of the reactants and one of the products showed no saddle above both, so the top is the highest minimum on it.", "top_above_the_reactants_eV": {"covered": {"rev-vdW-DF2": 0.1, "r²SCAN+rVV10": 0.14, "optB88-vdW": 0.1, "RPBE": 0.13, "range": "0.04 eV, 34% of their mean size (0.04 eV without RPBE)"}}, "top_above_the_free_molecule_eV": {"covered": {"rev-vdW-DF2": -2.92, "r²SCAN+rVV10": -3.27, "optB88-vdW": -2.68, "RPBE": -2.4, "range": "0.87 eV, 31% of their mean size (0.59 eV without RPBE)", "signs": "agree"}}, "top_above_the_products_eV": {"covered": {"rev-vdW-DF2": -0.09, "r²SCAN+rVV10": -0.2, "optB88-vdW": -0.03, "RPBE": -0.02, "range": "0.18 eV, of values near zero (0.17 eV without RPBE)"}}, "reaction_energy_eV": {"covered": {"rev-vdW-DF2": 0.19, "r²SCAN+rVV10": 0.34, "optB88-vdW": 0.13, "RPBE": 0.15, "range": "0.21 eV, 104% of their mean size (0.21 eV without RPBE)", "signs": "agree"}}, "rates": {"about": "By transition-state theory, at kT/h over the highest in free energy of the top and the two sides, with no tunnelling, diffusion or count of equivalent paths. Where two fragments meet, a constant is per site, and is to be multiplied by both coverages. The adsorbate's atoms vibrate harmonically on a rigid slab, with imaginary modes and those under 50 cm⁻¹ raised to that, which understates the entropy of what is loosely bound. They leave out the layer's own vibrations and the entropy of its arrangements.", "°C": [200, 300, 400], "forward": {"rev-vdW-DF2_zero_point_change_to_the_top_eV": -0.05, "rev-vdW-DF2_prefactor_over_the_top_at_300_°C_per_s": "2.0e+13", "log10_rate_constant_per_s": {"rev-vdW-DF2": [10.1, 10.6, 11.0], "r²SCAN+rVV10": [8.6, 9.3, 9.8], "optB88-vdW": [10.8, 11.2, 11.4], "RPBE": [10.6, 11.0, 11.3], "range": [2.2, 1.9, 1.6], "range_without_RPBE": [2.2, 1.9, 1.6]}}, "backward": "In every method its free energy only falls, so it's at the theory's ceiling of kT/h, about 1e13 per s.", "from_the_gas": {"about": "Of an ideal gas that is trapped at every collision, and then either leaves or takes this step, on 15 sites a nm².", "collisions_per_site_and_s_at_10_Pa": [22000.0, 20000.0, 18000.0], "log10_chance_per_collision": {"rev-vdW-DF2": [0.0, 0.0, 0.0], "r²SCAN+rVV10": [0.0, 0.0, 0.0], "optB88-vdW": [0.0, 0.0, 0.0], "RPBE": [0.0, 0.0, 0.0], "range": [0.0, 0.0, 0.0], "range_without_RPBE": [0.0, 0.0, 0.0]}}}, "in_rev-vdW-DF2": {"apart": {"BH3*": "B to 3 Ir; H to 1 Ir (×2)", "BH2*": "B to 1 B and 2 Ir; H to 1 B", "H*": "H to 2 Ir"}, "along_the_path": {"before": {"eV_against_the_top_on_the_structures_mesh": -0.1, "parting_B1–H3_Å": 1.56, "bonded": "B to 3 Ir; H to 1 Ir (×2)"}, "top": {"eV_against_the_top_on_the_structures_mesh": 0.0, "parting_B1–H3_Å": 2.71, "bonded": "B to 3 Ir; H to 2 Ir; H to 1 Ir"}, "after": {"eV_against_the_top_on_the_structures_mesh": 0.0, "parting_B1–H3_Å": 2.71, "bonded": "B to 3 Ir; H to 2 Ir; H to 1 Ir"}}, "at_the_top": {"bonds_to_the_slab_Å": {"B1–Ir(s)": [2.12, 2.14, 2.19], "H3–Ir(s)": [1.76, 1.9], "H4–Ir(s)": [1.64]}, "own_bonds_Å": {"B1–H2": 1.2}, "bader_charge_e": 0.12, "bader_charges_e": {"B1": 0.85, "H2": -0.55, "H3": -0.09, "H4": -0.09}, "work_function_eV": {"the_layer_alone": 5.62, "with_it": 5.54}, "wavenumbers_cm-1": "250 255 356 405 415 533 589 630 799 1441 2020 2562", "structure_Å": "B1 0.00 0.00 1.19; H2 -0.27 -0.50 2.24; H3 2.46 -1.14 1.14; H4 -0.51 1.51 1.65; Ir(s) -0.66 -0.77 -0.75; Ir(s) 1.79 0.06 0.05; Ir(s) -0.31 1.79 0.05; Ir(s) 3.94 -1.62 0.04"}}, "notes": ["On the clean face's lowest proposed path DFT found no saddle, as it only falls towards the products, so there is no top to compare.", "Where a top lies below the reactants or the products, the barrier is only the rise to the higher of those."], "doubts": ["Some of these results are doubtful; see the notes after them."], "notes_on_the_results": {"doubts": ["BH3* is 0.75 eV higher in rev-vdW-DF2 in the lowest pose found with no bond past the usual limit.", "In rev-vdW-DF2 1 of 5 starts of BH3* didn't stay as they were. The lowest of those became BH2* + H*, 0.76 eV above the given state, which may be short-lived.", "In rev-vdW-DF2 2 of 6 starts of BH2* didn't stay as they were. The lowest of those became BH* + H*, 0.37 eV below the given state, which may be short-lived.", "In rev-vdW-DF2 1 of 3 starts of BH2* on the clean face didn't stay as they were. The lowest of those became BH* + H*, 0.32 eV below the given state, which may be short-lived.", "Another path has a saddle in rev-vdW-DF2, at +0.87 eV from this top."]}, "run_times": ["a search for a fragment's layers with the learned potential PET-MAD (98 atoms): 4,020 s on 16 vCPUs (AMD EPYC).", "anneals by molecular dynamics, and relaxations with a learned potential, and not DFT (76 atoms): 84 s on one shared H100.", "relaxations with a learned potential, and not DFT (76 atoms): 1 s on one shared H100.", "rev-vdW-DF2 relaxation of a slab in our DFT code, 4 runs (76 atoms): 96 to 120 s each on 16 vCPUs (AMD EPYC).", "rev-vdW-DF2 single point on a slab in our DFT code, with a search for lower electronic states, 3 runs (76 to 80 atoms): 69 to 550 s each on 16 vCPUs (AMD EPYC, Intel Xeon).", "a search for a fragment's poses with the learned potential PET-MAD (80 atoms): 165 s on 16 vCPUs (AMD EPYC).", "a search for a step's saddles with the learned potential PET-MAD, 2 runs (80 atoms): 742 to 1,417 s each on 16 vCPUs (AMD EPYC, Intel Xeon).", "rev-vdW-DF2 search for a saddle and its ends in our DFT code, with the learned potential PET-MAD choosing the steps, 3 runs (80 atoms): 557 to 948 s each on 16 vCPUs (AMD EPYC, Intel Xeon).", "r²SCAN+rVV10 single point on a slab in our DFT code, with a search for lower electronic states, 2 runs (76 to 80 atoms): 246 to 277 s each on 16 vCPUs (AMD EPYC, Intel Xeon).", "optB88-vdW single point on a slab in our DFT code, with a search for lower electronic states, 2 runs (76 to 80 atoms): 59 to 94 s each on 16 vCPUs (AMD EPYC).", "RPBE single point on a slab in our DFT code, with a search for lower electronic states, 2 runs (76 to 80 atoms): 48 to 86 s each on 16 vCPUs (AMD EPYC).", "rev-vdW-DF2 force constants of an adsorbate by finite differences in our DFT code (80 atoms): 555 s on 16 vCPUs (Intel Xeon)."]}